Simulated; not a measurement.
{"formula": "TiV2Se4", "space_group": "C2/m", "property": "magnetic ground state among collinear orders", "method": {"name": "r²SCAN", "program": "dft", "known_error": "On insulators without a U in our tests, it told rightly whether a magnet has a net moment or is an antiferromagnet in 124 of 135, missed measured ordered moments by 0.4 μB on average, and gave an order to 9 of 22 that really have none. Its competing phases and elements may have used one too. Put on one zero, their energies agreed within 0.13 meV per atom in nine of ten, but about one magnetic run in fifty ended in another state."}, "notes": ["The moments are spins alone, and a site's is that within a sphere whose radius is about 0.4 of its atom's shortest bond."], "caution": "Some of these results are doubtful; see the notes after them.", "structure": {"cell": {"a": 13.368, "b": 3.697, "c": 6.417, "beta": 118.92}, "sites": [["Ti", "2a", 0, 0, 0], ["V", "4i", 0.2549, 0, 0.2817], ["Se", "4i", 0.117, 0, 0.4508], ["Se", "4i", 0.3694, 0, 0.0324]], "relaxed_in": "r²SCAN", "starting_structure": "a calculated one from the Alexandria database"}, "values": {"magnetic_order": "antiferromagnetic", "kind_of_order_is_decided_in_this_method": true, "net_moment_μB_per_formula_unit": 0.0, "site_moments_μB": {"V": [2.1, -2.1]}, "list_of_orders": [{"order": "spins opposed in none of the Ti–V pairs at 3.19 Å, half of the V–V pairs at 3.42 Å, half at 4.04 Å, all of the Ti–V pairs at 4.86 Å and none of the V–V pairs at 5.64 Å (0.8 μB on Ti)", "energy_meV_per_magnetic_atom": -32}, {"order": "spins opposed in all of the Ti–V pairs at 3.19 Å, all of the V–V pairs at 3.42 Å, all at 4.04 Å, all of the Ti–V pairs at 4.86 Å and none of the V–V pairs at 5.64 Å (0.5 μB on Ti)", "energy_meV_per_magnetic_atom": -31}, {"order": "spins opposed in none of the Ti–V pairs at 3.19 Å, half of the V–V pairs at 3.42 Å, half at 4.04 Å, all of the Ti–V pairs at 4.86 Å and all of the V–V pairs at 5.64 Å (0.8 μB on Ti)", "energy_meV_per_magnetic_atom": -31}, {"order": "the ground state's order (spins opposed in all of the V–V pairs at 3.42 Å, all at 4.04 Å and all at 5.64 Å)", "energy_meV_per_magnetic_atom": -16.6}, {"order": "parallel spins (1.0 μB on Ti)", "energy_meV_per_magnetic_atom": 0}]}, "ground_state": {"method": "r²SCAN", "program": "dft", "energy_above_hull_meV_per_atom": 28}, "notes_on_the_results": {"notes": ["By their coarse meshes of k-points, the list's energies can be several meV off.", "Spins are opposed in all of the V–V pairs at 3.41 Å and in none at 3.70 Å. The spins form alternating (001) layers, 2.5 to 3.2 Å apart.", "This is the lowest state found from 19 collinear starts. The list's distances and energies, per V, are from rougher runs with fewer k-points, on the structure relaxed from parallel spins. With the two compared states relaxed and with the full k-points, this state lies 87 meV per V below parallel spins. The order that is lowest in the list ends 7.5 meV per V above this one. The list leaves out further states, from −21 up.", "This order ends lower than in the list, after a relaxation that strains the crystal by up to 3.5% and shifts atoms by up to 0.12 Å.", "Calculated moments can open a gap as narrow as this crystal's in one that is really a metal, as r²SCAN's do in TaSe₂, though a real gap may also be wider."]}}